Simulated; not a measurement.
{"step": "Ru(C2H5)Cp(CO)2* → Ru(C2H5)Cp(CO)* + CO*", "covered_by": "H*, 20 in the cell, or 11.8 a nm²", "abbreviations": {"Cp": "cyclopentadienyl, C5H5"}, "face": "Ru(10-15)", "about": "Part of a network of reactions for the thermal atomic layer deposition of Ru on itself. The slab was cut from the crystal at rev-vdW-DF2's lattice (a = 2.711, c = 4.276 Å), and is 7.2 Å thick, with its lowest 50% of atoms held. It has narrow (0001) terraces, between steps of both close-packed sorts. In rev-vdW-DF2's tests of this slab with Cl, CO and an adatom, a finer k-mesh than the energies' moved an energy of adsorption by up to 0.01 eV (0.6%), a wider cell (where the site was the same) by 0.01 eV (0.6%), and more held layers by 0.13 eV (7.0%), where the percentages are of those energies' mean size.", "method": "Plane-wave PAW DFT in our DFT code. rev-vdW-DF2 made the structures and vibrations, from starts that learned potentials proposed, and r²SCAN+rVV10, optB88-vdW and RPBE are single points on those structures. optB88-vdW is close kin to rev-vdW-DF2, so their agreement shows little. RPBE has no dispersion, so it binds large fragments too weakly, to the slab and to each other. A star marks what is adsorbed. Energies are electronic, with no zero-point energy unless they say so. PET-MAD ran with D3 dispersion. The slab is Ru100, with its lowest 50 atoms held, in a cell of 1.69 nm² by 25 Å, with a dipole correction. Its k-mesh is 2×2 shifted for structures and 2×2 shifted for energies, which are extrapolated from a Gaussian smearing of 0.2 eV. Each energy had a search for lower electronic states. rev-vdW-DF2's also tested for a magnet, and the other methods have spin only where it found one. In a bond or a structure the slab's atoms are marked (s) and the layer's (l), and z is from the slab's highest atom under the layer alone. Atoms count as bonded within 1.22 times the sum of their covalent radii plus 0.1 Å, and hollows of different stacking aren't told apart. Wavenumbers are with the slab held still, so by the reduced mass the stretch of a bond to one of its atoms is too low, by up to about half where that atom is much the lighter. The layer is held still too, so the stretch of a heavy atom's bond to one of its light atoms can be several times too low. The layer's copies are spectators, and whatever the equation names is added to them. Every structure has that same count, which stay whole on the slab but are arranged anew, and its energy is taken against the layer alone, as its own search arranged it, which needn't be the lowest way. What is added can squeeze the spectators into the rest of a small cell, which can cost more than on a wide face at this coverage. Only a metal atom that is added, bare or in a complex, may bond to spectators, and not if one of its ligands is their like. Any other bond to one counts as another species, and so as another step. Whether such a layer would form, or last at a process's temperature, isn't tested here. Each reactant and product is at its lowest found, in a cell of its own with the whole layer. But Ru(C2H5)Cp(CO)2* was sought by landing the free molecule, so a lower form may lie behind a barrier. A path may pass through such a form, and the values still count from the given one.", "the_layer_alone_in_rev-vdW-DF2": {"copies_by_their_bonds": {"H to 3 Ru": 10, "H to 2 Ru": 10}}, "search": "The learned potential PET-MAD began 18 scans and 40 guesses with the bonds half made, tried tops in 96 further arrangements of the spectators, and refined the lowest. DFT tried 3 of its lowest paths, and a lower one may exist. Moves between sites, of the spectators too, are taken to be faster than the step.", "known_errors": ["Against 15 barriers of small molecules on Ru, Rh, Ir and NiAl, derived from measurements (three are those of functionals that match molecular beams, one of them RPBE), the mean absolute error was 0.41 eV (46% of the mean size) in rev-vdW-DF2, 0.50 (55%) in r²SCAN+rVV10, 0.35 (39%) in optB88-vdW and 0.16 (18%) in RPBE. On average rev-vdW-DF2 put the 7 from the gas 0.56 eV (77%) too low, the 5 splittings on the surface 0.29 eV (31%) too low and the 3 recombinations 0.28 eV (22%) too high. In rev-vdW-DF2, 29 differences between them of over 0.2 eV (0.87 on average) were 58% off, and 86% had the right sign. So rev-vdW-DF2 missed our pass mark (0.2 eV and 25%, with differences under 50% off and 85% right in sign). RPBE met it. Trends between faces are barely tested. No measured case had a halogen, a precursor or a large ligand, or was on Mo or a silicide.", "In all 26 whole reactions that were checked against tabulated enthalpies (of metal halides, carbonyls and RuO₄), all four methods put the way from the gaseous precursor to the film too far uphill, by a mean 1.6 to 1.9 eV a molecule (47% to 57% of the mean size). Their spread doesn't show this error, and how it's shared among the steps is unknown.", "That check is of clean faces. Among spectators only two values were checked, water's binding among O on Ru and CO's barrier to burning among O on Rh (with 0.44 of a layer, against the measured 0.5), and the mean absolute error was 0.18 eV (20% of the mean size) in rev-vdW-DF2, 0.33 (37%) in r²SCAN+rVV10, 0.18 (21%) in optB88-vdW and 0.27 (30%) in RPBE. These are too few for a pass.", "A lower arrangement may exist. A fragment that is no step's reactant has seldom had such a start.", "Of 161 random states and tops on covered faces, a search twice as long from another seed found one lower by over 0.1 eV for 29 (18%), by 1.12 eV at most, and only a higher one for 25. It found one for 1 of the 2 that had none.", "In 14 random cases with no spin in the narrower cells, VASP's r²SCAN+rVV10 gave the saddles' heights over their two ends within 0.008 eV of this program's on average (1.0% of their mean size), and 0.04 eV at worst."], "outcome": "The top is a saddle that was converged on DFT's forces, with a negative curvature along its mode. DFT relaxations from its two sides gave the structures before and after it. Those could stop at 0.05 eV/Å, so either may be a shelf and no true minimum.", "top_above_the_reactants_eV": {"covered": {"rev-vdW-DF2": 0.3, "r²SCAN+rVV10": 0.29, "optB88-vdW": 0.34, "RPBE": 0.3, "range": "0.05 eV, 16% of their mean size (0.05 eV without RPBE)"}}, "top_above_the_free_molecule_eV": {"covered": {"rev-vdW-DF2": -1.85, "r²SCAN+rVV10": -2.41, "optB88-vdW": -1.65, "RPBE": 0.89, "range": "3.30 eV, 194% of their mean size (0.76 eV without RPBE)", "signs": "differ, but only by RPBE's"}, "clean": {"rev-vdW-DF2": -3.19, "r²SCAN+rVV10": -3.74, "optB88-vdW": -3.13, "RPBE": -0.68}}, "rise_of_the_top_from_the_clean_face_eV": {"rev-vdW-DF2": 1.34, "r²SCAN+rVV10": 1.32, "optB88-vdW": 1.48, "RPBE": 1.57, "range": "0.25 eV, 18% of their mean size (0.16 eV without RPBE)", "signs": "agree"}, "entrance": "PET-MAD pressed the molecule through the layer onto the slab and lifted it off in several ways, and DFT relaxed only the highest point of the lowest one or two, with the height of its centre held and springs that keep its bonds from stretching far, which can raise it. A point whose layer then moved by over 0.8 Å is passed over, so the easiest way in may be lower. It lay 2.0 Å from the slab, and at -0.63 eV against the free molecule in rev-vdW-DF2. So no clear barrier over the gas was seen, but the potential may hide one further in. The layer moved by up to 0.6 Å in that relaxation, so a point further in may lie higher.", "rates": {"about": "By transition-state theory, at kT/h over the highest in free energy of the top and the two sides, with no tunnelling, diffusion or count of equivalent paths. Where two fragments meet, a constant is per site, and is to be multiplied by both coverages. The adsorbate's atoms vibrate harmonically on a rigid slab, with imaginary modes and those under 50 cm⁻¹ raised to that, which understates the entropy of what is loosely bound. They leave out the layer's own vibrations and the entropy of its arrangements. The products apart have no energy here, so no rise to them is counted.", "°C": [200, 300, 400], "forward": {"rev-vdW-DF2_zero_point_change_to_the_top_eV": -0.02, "rev-vdW-DF2_prefactor_over_the_top_at_300_°C_per_s": "3.7e+12", "log10_rate_constant_per_s": {"rev-vdW-DF2": [9.6, 10.2, 10.5], "r²SCAN+rVV10": [9.7, 10.2, 10.6], "optB88-vdW": [9.2, 9.8, 10.2], "RPBE": [9.6, 10.1, 10.5], "range": [0.5, 0.4, 0.4], "range_without_RPBE": [0.5, 0.4, 0.4]}}, "from_the_gas": {"about": "Of an ideal gas that is trapped at every collision, and then either leaves or takes this step, on 15 sites a nm². It assumes a free way to where the path begins, which may be a ready hole in the layer, so the real chance may be orders of magnitude lower.", "collisions_per_site_and_s_at_10_Pa": [5100.0, 4600.0, 4300.0], "log10_chance_per_collision_if_the_way_in_is_free": {"rev-vdW-DF2": [0.0, 0.0, 0.0], "r²SCAN+rVV10": [0.0, 0.0, 0.0], "optB88-vdW": [0.0, 0.0, 0.0], "RPBE": [-16.3, -14.6, -13.4], "range": [16.3, 14.6, 13.4], "range_without_RPBE": [0.0, 0.0, 0.0]}}}, "in_rev-vdW-DF2": {"apart": {"Ru(C2H5)Cp(CO)2*": "Ru to 3 Ru; C to 1 Ru (×3); O to 1 Ru"}, "along_the_path": {"before": {"eV_against_the_top_on_the_structures_mesh": 0.0, "parting_Ru1–C19_Å": 2.3, "bonded": "Ru to 3 Ru; C to 1 Ru (×3); O to 1 Ru"}, "top": {"eV_against_the_top_on_the_structures_mesh": 0.0, "parting_Ru1–C19_Å": 2.44, "bonded": "Ru to 3 Ru; C to 1 Ru (×3); O to 1 Ru"}, "after": {"eV_against_the_top_on_the_structures_mesh": -0.26, "parting_Ru1–C19_Å": 3.3, "bonded": "Ru to 3 Ru; C to 1 Ru (×2); C to 2 Ru; O to 1 Ru"}}, "at_the_top": {"bonds_to_the_slab_Å": {"Ru1–Ru(s)": [2.71, 2.78, 2.83], "C9–Ru(s)": [2.33], "C19–Ru(s)": [1.9], "C21–Ru(s)": [2.03], "O22–Ru(s)": [2.13]}, "own_bonds_Å": {"Ru1–C2": 2.2, "C2–C5": 1.51, "Ru1–C9": 2.34, "Ru1–C11": 2.36, "C9–C11": 1.44, "Ru1–C13": 2.26, "C11–C13": 1.42, "Ru1–C15": 2.21, "C13–C15": 1.44, "Ru1–C17": 2.21, "C9–C17": 1.46, "C15–C17": 1.42, "Ru1–C19": 2.44, "C19–O20": 1.18, "Ru1–C21": 1.95, "C21–O22": 1.23}, "bader_charge_e": -0.51, "bader_charges_e": {"Ru1": 0.64, "C2": -0.12, "C5": 0.02, "C9": -0.2, "C11": -0.07, "C13": -0.08, "C15": -0.08, "C17": -0.09, "C19": 0.77, "O20": -1.11, "C21": 0.58, "O22": -1.13}, "work_function_eV": {"the_layer_alone": 5.53, "with_it": 4.66}, "wavenumbers_cm-1": "26 54 70 74 96 116 124 139 144 164 186 198 244 264 269 283 312 324 344 427 434 462 478 500 526 544 569 676 701 804 809 820 823 886 904 924 935 944 979 1026 1030 1047 1086 1150 1212 1231 1288 1331 1345 1385 1396 1398 1408 1416 1506 1835 2636 2831 2919 2946 2964 3022 3130 3135 3146 3156", "to_the_nearest_spectators_Å": ["H10–H(l) 2.24", "H18–H(l) 2.34", "C19–H(l) 2.35"], "structure_Å": "Ru1 0.00 0.00 1.88; C2 0.28 1.86 3.02; H3 -0.50 1.82 3.79; H4 1.26 1.72 3.50; C5 0.24 3.19 2.31; H6 1.04 3.29 1.55; H7 -0.72 3.38 1.81; H8 0.39 4.02 3.03; C9 -0.33 -2.30 2.11; H10 -0.46 -3.29 1.58; C11 -1.36 -1.66 2.88; H12 -2.43 -1.76 2.71; C13 -0.75 -0.83 3.85; H14 -1.28 -0.19 4.56; C15 0.68 -0.97 3.75; H16 1.42 -0.49 4.38; C17 0.94 -1.85 2.66; H18 1.92 -2.18 2.33; C19 -2.18 1.07 1.73; O20 -2.76 1.39 2.71; C21 1.60 0.73 1.04; O22 2.66 1.21 1.43; Ru(s) 0.74 0.37 -0.77; Ru(s) -1.78 0.62 -0.07; Ru(s) -0.54 -1.87 -0.17; Ru(s) 3.96 2.11 0.00; H(l) -0.69 -4.99 0.15; H(l) 2.35 -3.37 0.36; H(l) -3.26 -0.28 0.13"}}, "notes": ["Ru(C2H5)Cp(CO)2* is bound differently on the clean face (Ru to 4 Ru; C to 1 Ru (×4); O to 1 Ru (×2); C to 3 Ru), so the two faces' values are of unlike states.", "In RPBE the reactant lies above the free molecule at this structure, so barriers and rates from that state mean little there."], "doubts": ["Some of these results are doubtful; see the notes after them."], "notes_on_the_results": {"doubts": ["On a rigid slab the saddle has no imaginary mode, so its lowest one is left out of the rates."]}, "run_times": ["a search for a fragment's layers with the learned potential PET-MAD (140 atoms): 1,670 s on 16 vCPUs (AMD EPYC).", "anneals by molecular dynamics, and relaxations with a learned potential, and not DFT (120 atoms): 63 s on one shared H100.", "relaxations with a learned potential, and not DFT (120 atoms): 1 s on one shared H100.", "rev-vdW-DF2 relaxation of a slab in our DFT code, 4 runs (120 atoms): 158 to 213 s each on 16 vCPUs (AMD EPYC).", "rev-vdW-DF2 single point on a slab in our DFT code, with a search for lower electronic states, 4 runs (120 to 142 atoms): 68 to 840 s each on 16 vCPUs (AMD EPYC).", "a search for a fragment's poses with the learned potential PET-MAD (122 atoms): 2,779 s on 16 vCPUs (AMD EPYC).", "a search for a step's saddles with the learned potential PET-MAD, 2 runs (122 to 142 atoms): 951 to 3,321 s each on 16 vCPUs (AMD EPYC, Intel Xeon).", "a search for a fragment's poses among spectators with the learned potential PET-MAD (142 atoms): 1,395 s on 16 vCPUs (Intel Xeon).", "rev-vdW-DF2 search for a saddle and its ends in our DFT code, with the learned potential PET-MAD choosing the steps (142 atoms): 7,744 s on 16 vCPUs (Intel Xeon).", "r²SCAN+rVV10 single point on a slab in our DFT code, with a search for lower electronic states, 2 runs (120 to 142 atoms): 395 to 441 s each on 16 vCPUs (AMD EPYC, Intel Xeon).", "optB88-vdW single point on a slab in our DFT code, with a search for lower electronic states, 2 runs (120 to 142 atoms): 85 to 106 s each on 16 vCPUs (AMD EPYC).", "RPBE single point on a slab in our DFT code, with a search for lower electronic states, 2 runs (120 to 142 atoms): 63 to 89 s each on 16 vCPUs (AMD EPYC, Intel Xeon).", "rev-vdW-DF2 force constants of an adsorbate by finite differences in our DFT code, 4 runs (142 atoms): 1,086 to 3,013 s each on 16 vCPUs (AMD EPYC, Intel Xeon)."]}